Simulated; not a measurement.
{"formula": "K3Tl3RuO8", "space_group": "C2/m", "property": "band gap", "method": {"name": "HSE06, without phonons or spin–orbit coupling", "program": "dft", "known_error": "In our tests HSE06 left no gap in two magnets that are measured to have one of about 1 eV or more."}, "notes": ["The calculation keeps the crystal's symmetry, so it could miss a gap that needs orbitals or charges to order, or atoms to pair.", "Spin–orbit coupling, which is left out, can open a gap in a partly filled 4d or 5d shell.", "The remaining notes are on the crystal's structure and ground state.", "Without a U, r²SCAN can turn an insulating oxide or halide with moments into a metal.", "The magnetic orders were compared without spin–orbit coupling, which is strong on Ru, and can change which is lowest.", "r²SCAN can give a metal moments that are too large, or that the real one lacks, and can choose the wrong order."], "caution": "The crystal's structure or ground state is in some doubt; see the notes after the results.", "values": {"band_gap_eV": 0.0}, "structure": {"cell": {"a": 11.609, "b": 6.82, "c": 7.326, "beta": 122.75}, "sites": [["K", "2a", 0, 0, 0], ["K", "4e", 0.25, 0.25, 0], ["Tl", "2d", 0, 0.5, 0.5], ["Tl", "4f", 0.25, 0.25, 0.5], ["Ru", "2c", 0, 0, 0.5], ["O", "4i", 0.2046, 0, 0.6756], ["O", "4i", 0.2767, 0, 0.3055], ["O", "8j", 0.0138, 0.2107, 0.3248]], "relaxed_in": "r²SCAN", "starting_structure": "a calculated one from the Alexandria database"}, "ground_state": {"method": "r²SCAN", "program": "dft", "energy_above_hull_meV_per_atom": 30, "band_gap_eV": 0.0, "band_gap_with_spin_orbit_eV": 0.0, "magnetic_order": "antiferromagnetic", "kind_of_order_is_decided_in_this_method": false}, "notes_on_the_results": {"notes": ["The remaining notes are on the crystal's structure and ground state.", "The magnetic order is undecided, since the lowest states are too close to rank with confidence."]}, "run_times": {"this_property": ["HSE06 single point with band energies, 2 runs (30 atoms, 32 k-points, bands at 6 k-points, spin-polarised): 2.5 to 2.6 min each on 32 vCPUs (Intel Xeon).", "PBEsol+U single point, 6 runs (30 atoms, 9 k-points, spin-polarised): 18 to 29 s each on 4 vCPUs (Intel Xeon), summing to 2.3 min.", "PBEsol+U search for the lowest filling of the orbitals (30 atoms, 9 k-points, spin-polarised, light settings): 8.2 min on 4 vCPUs (Intel Xeon).", "Together these used 3.4 vCPU-hours."]}}